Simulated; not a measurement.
{"formula": "LaPd2Al3", "space_group": "Cmcm", "property": "optical response and colour of a metal", "method": {"name": "r²SCAN", "program": "dft", "known_error": "In our tests on 21 metals, its reflectance near 633 nm missed the measured one by 4 percentage points in the median, but by 19 to 28 in copper, TiN and AuAl₂, and in an earlier test by 38 in VN."}, "notes": ["The spectrum is that of independent particles, without local fields or spin–orbit coupling. The free electrons' damping isn't calculated, but taken as 0.1 eV. The transitions between bands are smeared by 0.1 eV, and their lifetimes, which would smooth peaks and dips, are left out.", "A reflectance is a flat surface's at normal incidence, and the colour is that of its mirror reflection in daylight. They and ε are means over polarisations. The film is free-standing and has that mean ε, and the sunlight is AM1.5G. The sphere is far smaller than the wavelength, and a value for a range is a mean over photon energy.", "r²SCAN misplaces the f levels of La, so the transitions from or to them are unreliable.", "The lowest plasmon is taken as the first energy at which ε₁ rises through zero with an ε₂ under 2, or under 5 if that zero is sharp. The strongest peak of energy loss can lie far higher. Over 8 eV ε₁ often grazes zero, so the plasmon can be many eV wide, and another zero could have counted. Its energy hasn't been tested against measurement."], "caution": "The crystal's structure or ground state is in some doubt; see the notes after the results.", "values": {"unscreened_plasma_energy_of_free_electrons_eV": 3.54, "least_unscreened_plasma_energy_over_polarisations_eV": 3.23, "polarisation_of_plasmon_and_onset": "along a", "lowest_plasmon_eV": 13.38, "interband_onset_eV": null, "reflectance_percent": {"450 nm": 48, "550 nm": 55, "633 nm": 54, "650 nm": 53}, "permittivity_at_633_nm": {"ε1": -0.3, "ε2": 19}, "interband_ε2": {"0.5 eV": 54, "0.75 eV": 38, "1 eV": 28, "1.25 eV": 26, "1.5 eV": 24, "2 eV": 19, "3 eV": 9.7, "5 eV": 9.2}, "plasmonic_quality_−ε1/ε2_at_633_nm": 0.02, "colour_CIELAB": {"L*": 79, "a*": -3, "b*": 6, "C*": 7}, "sunlight_absorbed_by_an_opaque_piece_percent": 44, "daylight_through_a_10_nm_film_percent": 26, "width_of_hyperbolic_range_eV": 0.0, "absorption_of_a_small_sphere_in_water_um2_per_um3": {"400 to 700 nm": 19, "700 to 1350 nm": 5.7}, "mean_interband_ε2_from_800_to_2500_nm": 32}, "structure": {"cell": {"a": 10.297, "b": 8.126, "c": 5.448}, "sites": [["La", "4c", 0, 0.1568, 0.25], ["Pd", "8e", 0.2951, 0, 0], ["Al", "4c", 0, 0.5603, 0.25], ["Al", "8g", 0.1903, 0.7786, 0.25]], "relaxed_in": "r²SCAN", "starting_structure": "a calculated one from the Alexandria database"}, "ground_state": {"method": "r²SCAN", "program": "dft", "energy_above_hull_meV_per_atom": 36, "magnetic_order": "none"}, "notes_on_the_results": {"notes": ["The free electrons' plasma energy is 3.54 eV (3.8 along a, 3.6 along b and 3.2 along c). The plasmon is given for light polarised along a, where the crystal conducts best. That polarisation's ε₁ first rises through zero at 3.30 eV, but with an ε₂ of 7.3 that is too damped to count as a plasmon. The lowest zero that is sharp, or has little loss, is the plasmon at 13.38 eV.", "Up to 8 eV, the mean ε₂ of the transitions between bands has a local peak of 11 at 4.3 eV. For light polarised along a, the ε₂ of the transitions between bands is already over 1 at 0.3 eV, the lowest energy that is looked at, so no onset is given. A clear window, in which it stays under 1 just above the plasmon, is looked for only where the plasmon lies under 5 eV.", "At 633 nm, by axis, ε is −5.9 + 20i along a, 0.36 + 20i along b and 4.6 + 18i along c. Depending on the polarisation, it reflects 60% along a, 53% along b and 48% along c, a contrast of 12 points.", "The absorption of a small sphere of it in water has no strong, clear peak between 0.5 and 5 eV, but rises to 57 μm² per μm³ by 5 eV. The sphere's plasmon needs ε₁ near −3.5 and a small ε₂.", "From 0.68 eV to 2.35 eV, ε₁ is negative for one polarisation and positive for another, and that is the widest of several such stretches. But to count as hyperbolic it has to be larger in size than ε₂ in both, and no such range is 0.05 eV wide. Within that stretch it comes nearest at 1.00 eV, where ε is −12 + 31i along a, −10 + 30i along b and 8.4 + 25i along c.", "The remaining notes are on the crystal's structure and ground state.", "The crystal lies 36 meV per atom above another structure of this formula, a measured one (COD 1522022) in space group P6/mmm."]}, "run_times": {"this_property": ["r²SCAN single point with independent-particle optics (12 atoms, 288 k-points, 144-point k-mesh for the optics, 169 bands, k·p interpolation between the k-points): 2.8 min on 4 vCPUs (Intel Xeon)."]}}